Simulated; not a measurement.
{"step": "CH3C(CH)O* → CH3C(C)O* + H*", "face": "Pt(111)", "about": "Part of a network of reactions for the thermal atomic layer deposition of Pt on itself. The slab was cut from the crystal at rev-vdW-DF2's lattice (a = 3.954 Å), and is 6.8 Å thick, with its lowest 50% of atoms held. In rev-vdW-DF2's tests of this slab with Cl, CO and an adatom, a finer k-mesh than the energies' moved an energy of adsorption by up to 0.02 eV (1.5%), a wider cell (where the site was the same) by 0.03 eV (1.7%), and more held layers by 0.04 eV (2.7%), where the percentages are of those energies' mean size.", "method": "Plane-wave PAW DFT in our DFT code. rev-vdW-DF2 made the structures and vibrations, from starts that learned potentials proposed, and r²SCAN+rVV10, optB88-vdW and RPBE are single points on those structures. optB88-vdW is close kin to rev-vdW-DF2, so their agreement shows little, and RPBE has no dispersion, so it binds large fragments too weakly. A star marks what is adsorbed. Each fragment is alone in its cell on a clean face, where a film that grows is crowded and rough. Energies are electronic, with no zero-point energy unless they say so. The slab is Pt76, with its lowest 38 atoms held, in a cell of 1.29 nm² by 25 Å, with a dipole correction. Its k-mesh is 2×2 shifted for structures and 3×3 shifted for energies, which are extrapolated from a Gaussian smearing of 0.2 eV. Each energy had a search for lower electronic states. rev-vdW-DF2's also tested for a magnet, and the other methods have spin only where it found one. Wavenumbers are with the slab held still, so by the reduced mass the stretch of a bond to one of its atoms is too low, by up to about half where that atom is much the lighter. Reactants and products are each at their lowest found, and apart, from runs that aren't among those timed here. Atoms count as bonded within 1.22 times the sum of their covalent radii plus 0.1 Å, and hollows of different stacking aren't told apart.", "search": "The learned potential PET-MAD began 18 scans and 40 guesses with the bonds half made, and refined the lowest, which it also tried at 24 other places. Another learned potential climbed from 32 copies of the lowest tops. DFT tried 4 of the lowest paths, and a lower one may exist. Moves between sites and conformers are taken to be faster than the step. One calculator jumped between all these structures, which is the likely cause of any warning on its trajectory's energy.", "known_errors": ["Against 15 barriers of small molecules on Ru, Rh, Ir and NiAl, derived from measurements (three are those of functionals that match molecular beams, one of them RPBE), the mean absolute error was 0.41 eV (46% of the mean size) in rev-vdW-DF2, 0.50 (55%) in r²SCAN+rVV10, 0.35 (39%) in optB88-vdW and 0.16 (18%) in RPBE. On average rev-vdW-DF2 put the 7 from the gas 0.56 eV (77%) too low, the 5 splittings on the surface 0.29 eV (31%) too low and the 3 recombinations 0.28 eV (22%) too high. In rev-vdW-DF2, 29 differences between them of over 0.2 eV (0.87 on average) were 58% off, and 86% had the right sign. So rev-vdW-DF2 missed our pass mark (0.2 eV and 25%, with differences under 50% off and 85% right in sign). RPBE met it. Trends between faces are barely tested. No measured case had a halogen, a precursor or a large ligand, or was on Mo or a silicide.", "A random 162 steps were searched again on PET-MAD alone, about three times as hard and from another seed. In rev-vdW-DF2 its top was over 0.1 eV lower (about 14% of a typical barrier) in 24, and that much higher in 11. Only 10 of the lower ones were converged saddles that lead to the products, and those were at most 0.5 eV lower.", "As a test of the program alone, VASP made r²SCAN+rVV10 single points on the same structures for 1099 steps of smaller fragments without spin. Its barriers differed from our DFT code's by a mean 0.004 eV (0.6% of their mean size), and by at most 0.03."], "outcome": "The top is a saddle that was converged on DFT's forces, with a negative curvature along its mode. DFT relaxations from its two sides gave the structures before and after it. Those could stop at 0.05 eV/Å, so either may be a shelf and no true minimum.", "top_above_the_reactants_eV": {"rev-vdW-DF2": 0.76, "r²SCAN+rVV10": 0.76, "optB88-vdW": 0.82, "RPBE": 0.66, "range": "0.16 eV, 21% of their mean size (0.06 eV without RPBE)"}, "reaction_energy_eV": {"rev-vdW-DF2": -0.13, "r²SCAN+rVV10": -0.18, "optB88-vdW": -0.07, "RPBE": -0.24, "range": "0.17 eV, 110% of their mean size (0.11 eV without RPBE)", "signs": "agree"}, "rates": {"about": "By transition-state theory, at kT/h over the highest in free energy of the top and the two sides, with no tunnelling, diffusion or count of equivalent paths. Where two fragments meet, a constant is per site, and is to be multiplied by both coverages. The adsorbate's atoms vibrate harmonically on a rigid slab, with imaginary modes and those under 50 cm⁻¹ raised to that, which understates the entropy of what is loosely bound.", "°C": [200, 300, 400], "forward": {"rev-vdW-DF2_zero_point_change_to_the_top_eV": -0.17, "rev-vdW-DF2_prefactor_over_the_top_at_300_°C_per_s": "4.5e+13", "log10_rate_constant_per_s": {"rev-vdW-DF2": [7.3, 8.5, 9.3], "r²SCAN+rVV10": [7.3, 8.5, 9.3], "optB88-vdW": [6.6, 7.9, 8.9], "RPBE": [8.3, 9.3, 10.1], "range": [1.7, 1.4, 1.2], "range_without_RPBE": [0.7, 0.6, 0.4]}}, "backward": {"rev-vdW-DF2_zero_point_change_to_the_top_eV": 0.01, "rev-vdW-DF2_prefactor_over_the_top_at_300_°C_per_s": "6.7e+12", "log10_rate_constant_per_s": {"rev-vdW-DF2": [3.2, 4.9, 6.1], "r²SCAN+rVV10": [2.6, 4.4, 5.7], "optB88-vdW": [3.2, 4.9, 6.1], "RPBE": [3.0, 4.7, 6.0], "range": [0.6, 0.5, 0.4], "range_without_RPBE": [0.6, 0.5, 0.4]}}}, "in_rev-vdW-DF2": {"apart": {"CH3C(CH)O*": "C to 2 Pt; O to 1 Pt", "CH3C(C)O*": "C to 3 Pt", "H*": "H to 3 Pt"}, "along_the_path": {"before": {"eV_against_the_top_on_the_structures_mesh": -0.74, "parting_C1–H2_Å": 1.1, "bonded": "C to 2 Pt; O to 1 Pt"}, "top": {"eV_against_the_top_on_the_structures_mesh": 0.0, "parting_C1–H2_Å": 1.42, "bonded": "C to 3 Pt; H to 1 Pt"}, "after": {"eV_against_the_top_on_the_structures_mesh": -0.76, "parting_C1–H2_Å": 3.04, "bonded": "C to 3 Pt; H to 2 Pt"}}, "at_the_top": {"bonds_to_the_slab_Å": {"C1–Pt(s)": [2.0, 2.04, 2.17], "H2–Pt(s)": [1.66]}, "own_bonds_Å": {"C1–C3": 1.53, "C3–C4": 1.51, "C4–H5": 1.1, "C4–H6": 1.1, "C4–H7": 1.1, "C3–O8": 1.22}, "bader_charge_e": -0.15, "bader_charges_e": {"C1": -0.28, "H2": 0.06, "C3": 1.0, "C4": -0.01, "H5": 0.04, "H6": 0.05, "H7": 0.04, "O8": -1.06}, "work_function_eV": {"clean": 5.95, "with_it": 5.6}, "d_band_centre_of_the_bonded_atoms_when_clean_eV": -2.18, "largest_move_of_a_slab_atom_Å": 0.17, "wavenumbers_cm-1": "515i 50 65 86 117 234 269 421 497 536 598 614 822 937 989 1124 1331 1402 1416 1650 1909 2940 3002 3057", "structure_Å": "C1 0.00 0.00 1.28; H2 -0.40 -1.30 1.68; C3 -0.06 0.58 2.69; C4 -1.16 0.10 3.59; H5 -0.89 -0.89 4.00; H6 -1.29 0.80 4.42; H7 -2.11 -0.03 3.04; O8 0.77 1.41 3.01; Pt(s) -0.73 -1.68 0.10; Pt(s) -1.06 1.25 0.07; Pt(s) 1.62 0.09 0.10"}}, "run_times": ["a search for a fragment's poses with the learned potential PET-MAD (84 atoms): 659 s on 16 vCPUs (Intel Xeon).", "a search for a step's saddles with the learned potential PET-MAD (84 atoms): 928 s on 16 vCPUs (Intel Xeon).", "rev-vdW-DF2 search for a saddle and its ends in our DFT code, with the learned potential PET-MAD choosing the steps, 2 runs (84 atoms): 1,305 to 1,793 s each on 16 vCPUs (AMD EPYC, Intel Xeon).", "rev-vdW-DF2 relaxation of a slab in our DFT code (76 atoms): 85 s on 16 vCPUs (Intel Xeon).", "rev-vdW-DF2 single point on a slab in our DFT code, with a search for lower electronic states, 3 runs (76 to 84 atoms): 26 to 804 s each on 16 vCPUs (AMD EPYC, Intel Xeon).", "r²SCAN+rVV10 single point on a slab in our DFT code, with a search for lower electronic states, 2 runs (76 to 84 atoms): 201 to 211 s each on 16 vCPUs (AMD EPYC).", "optB88-vdW single point on a slab in our DFT code, with a search for lower electronic states, 2 runs (76 to 84 atoms): 106 to 175 s each on 16 vCPUs (AMD EPYC, Intel Xeon).", "RPBE single point on a slab in our DFT code, with a search for lower electronic states, 2 runs (76 to 84 atoms): 88 to 140 s each on 16 vCPUs (Intel Xeon).", "searches for saddles and their ends with a learned potential, and not DFT (84 atoms): 31 s on one shared H100.", "rev-vdW-DF2 force constants of an adsorbate by finite differences in our DFT code, 2 runs (84 atoms): 1,545 to 1,608 s each on 16 vCPUs (Intel Xeon)."]}